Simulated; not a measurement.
{"formula": "SrCu5", "space_group": "P6/mmm", "property": "electric field gradients and quadrupole couplings", "method": {"name": "r²SCAN", "program": "dft", "known_error": "In our tests on 74 crystals, 83 quadrupole couplings of various elements lay typically 10% from the measured ones, and within 25% four times in five, though small ones can be far off."}, "notes": ["The gradients are for atoms at rest. Vzz is the tensor's principal value of largest size. A coupling is the size of eQVzz/h, for the isotope's tabulated quadrupole moment Q (Stone, IAEA, INDC(NDS)-0833, 2021). A site's number counts its element's sites in the structure's order."], "caution": "Some of these results are doubtful; see the notes after them.", "structure": {"cell": {"a": 5.231, "c": 3.968}, "sites": [["Sr", "1a", 0, 0, 0], ["Cu", "2c", "1/3", "2/3", 0], ["Cu", "3g", 0.5, 0, 0.5]], "relaxed_in": "r²SCAN", "starting_structure": "a measured one from the Crystallography Open Database"}, "values": {"sites": {"Sr": {"Vzz_1e21_V_per_m2": 6.89, "asymmetry": 0.0, "isotope": "87Sr", "quadrupole_coupling_size_MHz": 50.8, "highest_NQR_line_MHz": 8.47}, "Cu1": {"Vzz_1e21_V_per_m2": -3.78, "asymmetry": 0.0, "Vzz_axis": "along c", "isotope": "63Cu", "quadrupole_coupling_size_MHz": 20.1, "highest_NQR_line_MHz": 10.0}, "Cu2": {"Vzz_1e21_V_per_m2": 4.96, "asymmetry": 0.62, "Vzz_axis": "at right angles to c", "isotope": "63Cu", "quadrupole_coupling_size_MHz": 26.4, "highest_NQR_line_MHz": 14.0}}}, "ground_state": {"method": "r²SCAN", "program": "dft", "energy_above_hull_meV_per_atom": 0, "magnetic_order": "none"}, "notes_on_the_results": {"notes": ["By Löwdin's projections, Cu1's d orbitals hold 9.78 electrons, and dxy + dx²−y² − (dxz + dyz)/2 − dz² is +0.03, with z along the axis of Vzz; Cu2's d orbitals hold 9.78 electrons, and dxy + dx²−y² − (dxz + dyz)/2 − dz² is −0.02, with z along the axis of Vzz. These counts move charge from anions to cations, so they compare only between sites with like neighbours, and to about 0.03 electron. A positive imbalance makes Vzz more positive, but uneven p orbitals, which aren't counted, often outweigh it.", "At Sr, a coarser mesh of k-points may change the gradient by up to a quarter, or by 0.04 × 10²¹ V/m² where it is small."]}, "run_times": {"this_property": ["r²SCAN single point with electric field gradients (6 atoms, 5,376 k-points): 11 s on 16 vCPUs (AMD EPYC).", "r²SCAN single point with electric field gradients (6 atoms, 2,304 k-points): 24 s on 4 vCPUs (Intel Xeon).", "r²SCAN single point (6 atoms, 1,300 k-points): 11 s on 4 vCPUs (AMD EPYC).", "Together these used 5.3 vCPU-minutes."]}}